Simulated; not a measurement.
{"step": "SiH3N(CH3)2* → SiH2N(CH3)2* + H*", "covered_by": "F*, 24 in the cell, or 15.7 a nm²", "face": "TaSi₂(10-12)", "about": "Part of a network of reactions for the thermal atomic layer deposition of TaSi2 on itself. The slab was cut from the crystal at rev-vdW-DF2's lattice (a = 4.800, c = 6.586 Å), and is 7.6 Å thick, with its lowest 52% of atoms held and Si outermost. In rev-vdW-DF2 it had the lowest surface energy of 24 endings of 6 low-index faces that aren't polar, each in its smallest cell, at chemical potentials midway between those of the film's equilibria with its two neighbouring solids. In rev-vdW-DF2's tests of this slab with Cl, CO and an adatom, a finer k-mesh than the energies' moved an energy of adsorption by up to 0.009 eV (0.6%), a wider cell (where the site was the same) by 0.01 eV (0.7%), and more held layers by 0.06 eV (3.8%), where the percentages are of those energies' mean size.", "method": "Plane-wave PAW DFT in our DFT code. rev-vdW-DF2 made the structures and vibrations, from starts that learned potentials proposed, and r²SCAN+rVV10, optB88-vdW and RPBE are single points on those structures. optB88-vdW is close kin to rev-vdW-DF2, so their agreement shows little. RPBE has no dispersion, so it binds large fragments too weakly, to the slab and to each other. A star marks what is adsorbed. Energies are electronic, with no zero-point energy unless they say so. PET-MAD ran with D3 dispersion. The slab is Ta27Si60, with its lowest 45 atoms held, in a cell of 1.53 nm² by 27.5 Å, with a dipole correction. Its k-mesh is 2×2 shifted for structures and 3×3 shifted for energies, which are extrapolated from a Gaussian smearing of 0.2 eV. Each energy had a search for lower electronic states. rev-vdW-DF2's also tested for a magnet, and the other methods have spin only where it found one. In a bond or a structure the slab's atoms are marked (s) and the layer's (l), and z is from the slab's highest atom under the layer alone. Atoms count as bonded within 1.22 times the sum of their covalent radii plus 0.1 Å, and hollows of different stacking aren't told apart. Wavenumbers are with the slab held still, so by the reduced mass the stretch of a bond to one of its atoms is too low, by up to about half where that atom is much the lighter. The layer is held still too, so the stretch of a heavy atom's bond to one of its light atoms can be several times too low. The layer's copies are spectators, and whatever the equation names is added to them. Every structure has that same count, which stay whole on the slab but are arranged anew, and its energy is taken against the layer alone, as its own search arranged it, which needn't be the lowest way. What is added can squeeze the spectators into the rest of a small cell, which can cost more than on a wide face at this coverage. Only a metal atom that is added, bare or in a complex, may bond to spectators, and not if one of its ligands is their like. Any other bond to one counts as another species, and so as another step. Whether such a layer would form, or last at a process's temperature, isn't tested here. Each reactant and product is at its lowest found, in a cell of its own with the whole layer. But SiH3N(CH3)2* was sought by landing the free molecule, so a lower form may lie behind a barrier. A path may pass through such a form, and the values still count from the given one.", "the_layer_alone_in_rev-vdW-DF2": {"copies_by_their_bonds": {"F to 1 Si": 12, "F to 1 Si and 1 Ta": 11, "F to 2 Si": 1}, "it_rebuilds_the_face": "It moves atoms of the slab by up to about 1.8 Å."}, "search": "The learned potential PET-MAD began 18 scans and 40 guesses with the bonds half made, tried tops in 112 further arrangements of the spectators, and refined the lowest. DFT tried 2 of its lowest paths, and a lower one may exist. Moves between sites, of the spectators too, are taken to be faster than the step.", "known_errors": ["Against 15 barriers of small molecules on Ru, Rh, Ir and NiAl, derived from measurements (three are those of functionals that match molecular beams, one of them RPBE), the mean absolute error was 0.41 eV (46% of the mean size) in rev-vdW-DF2, 0.50 (55%) in r²SCAN+rVV10, 0.35 (39%) in optB88-vdW and 0.16 (18%) in RPBE. On average rev-vdW-DF2 put the 7 from the gas 0.56 eV (77%) too low, the 5 splittings on the surface 0.29 eV (31%) too low and the 3 recombinations 0.28 eV (22%) too high. In rev-vdW-DF2, 29 differences between them of over 0.2 eV (0.87 on average) were 58% off, and 86% had the right sign. So rev-vdW-DF2 missed our pass mark (0.2 eV and 25%, with differences under 50% off and 85% right in sign). RPBE met it. Trends between faces are barely tested. No measured case had a halogen, a precursor or a large ligand, or was on Mo or a silicide.", "That check is of clean faces. Among spectators only two values were checked, water's binding among O on Ru and CO's barrier to burning among O on Rh (with 0.44 of a layer, against the measured 0.5), and the mean absolute error was 0.18 eV (20% of the mean size) in rev-vdW-DF2, 0.33 (37%) in r²SCAN+rVV10, 0.18 (21%) in optB88-vdW and 0.27 (30%) in RPBE. These are too few for a pass.", "A lower arrangement may exist. A fragment that is no step's reactant has seldom had such a start.", "Of 161 random states and tops on covered faces, a search twice as long from another seed found one lower by over 0.1 eV for 29 (18%), by 1.12 eV at most, and only a higher one for 25. It found one for 1 of the 2 that had none.", "In 14 random cases with no spin in the narrower cells, VASP's r²SCAN+rVV10 gave the saddles' heights over their two ends within 0.008 eV of this program's on average (1.0% of their mean size), and 0.04 eV at worst."], "outcome": "The top is a saddle that was converged on DFT's forces, with a negative curvature along its mode. DFT relaxations from its two sides gave the structures before and after it. Those could stop at 0.05 eV/Å, so either may be a shelf and no true minimum.", "top_above_the_reactants_eV": {"covered": {"r²SCAN+rVV10": 0.82, "optB88-vdW": 0.99, "RPBE": 1.62}, "clean": {"rev-vdW-DF2": 0.1, "r²SCAN+rVV10": 0.1, "optB88-vdW": 0.12, "RPBE": 0.13}}, "top_above_the_free_molecule_eV": {"covered": {"r²SCAN+rVV10": 0.06, "optB88-vdW": 0.01, "RPBE": 1.42, "signs": "too near zero to tell"}, "clean": {"rev-vdW-DF2": -1.55, "r²SCAN+rVV10": -1.73, "optB88-vdW": -1.36, "RPBE": -0.38}}, "rise_of_the_top_from_the_clean_face_eV": {"r²SCAN+rVV10": 1.79, "optB88-vdW": 1.37, "RPBE": 1.8, "signs": "agree"}, "rates": {"about": "By transition-state theory, at kT/h over the highest in free energy of the top and the two sides, with no tunnelling, diffusion or count of equivalent paths. Where two fragments meet, a constant is per site, and is to be multiplied by both coverages. The adsorbate's atoms vibrate harmonically on a rigid slab, with imaginary modes and those under 50 cm⁻¹ raised to that, which understates the entropy of what is loosely bound. They leave out the layer's own vibrations and the entropy of its arrangements. The products apart have no energy here, so no rise to them is counted.", "°C": [200, 300, 400], "forward": {"rev-vdW-DF2_zero_point_change_to_the_top_eV": -0.05, "rev-vdW-DF2_prefactor_over_the_top_at_300_°C_per_s": "2.3e+12", "log10_rate_constant_per_s": {"rev-vdW-DF2": [3.5, 5.1, 6.2], "r²SCAN+rVV10": [4.1, 5.6, 6.6], "optB88-vdW": [2.3, 4.1, 5.4], "RPBE": [-4.4, -1.4, 0.7], "range": [8.5, 7.0, 5.9], "range_without_RPBE": [1.8, 1.5, 1.2]}}, "from_the_gas": {"about": "Of an ideal gas that is trapped at every collision, and then either leaves or takes this step, on 15 sites a nm². It assumes a free way to where the path begins, which may be a ready hole in the layer, so the real chance may be orders of magnitude lower.", "collisions_per_site_and_s_at_10_Pa": [9300.0, 8500.0, 7800.0], "log10_chance_per_collision_if_the_way_in_is_free": {"rev-vdW-DF2": [-6.4, -6.0, -5.8], "r²SCAN+rVV10": [-6.1, -5.8, -5.5], "optB88-vdW": [-5.5, -5.3, -5.1], "RPBE": [-20.5, -17.7, -15.7], "range": [15.0, 12.4, 10.6], "range_without_RPBE": [0.9, 0.7, 0.7]}}}, "in_rev-vdW-DF2": {"apart": {"SiH3N(CH3)2*": "H to 1 Si", "H*": "H to 1 Si and 1 Ta"}, "along_the_path": {"before": {"eV_against_the_top_on_the_structures_mesh": -0.25, "parting_Si10–H11_Å": 1.72, "bonded": "H to 1 Ta"}, "top": {"eV_against_the_top_on_the_structures_mesh": 0.0, "parting_Si10–H11_Å": 2.21, "bonded": "H to 1 Si and 1 Ta"}, "after": {"eV_against_the_top_on_the_structures_mesh": -0.11, "parting_Si10–H11_Å": 2.79, "bonded": "Si to 1 Si; H to 1 Si and 1 Ta"}}, "at_the_top": {"bonds_to_the_slab_Å": {"H11–Ta(s)": [1.85], "H11–Si(s)": [1.9]}, "own_bonds_Å": {"C1–N5": 1.46, "N5–C6": 1.46, "N5–Si10": 1.69, "Si10–H12": 1.47, "Si10–H13": 1.47}, "bader_charge_e": 0.26, "bader_charges_e": {"C1": 0.34, "N5": -1.46, "C6": 0.34, "Si10": 2.44}, "work_function_eV": {"the_layer_alone": 6.37, "with_it": 5.42}, "wavenumbers_cm-1": "289i 53 63 93 122 141 176 244 268 311 332 373 506 578 648 683 734 877 998 1041 1075 1127 1156 1284 1402 1424 1428 1440 1445 1471 1634 2256 2309 2930 2934 2984 2989 3048 3051", "to_the_nearest_spectators_Å": ["H12–F(l) 2.29", "H12–F(l) 2.50", "H9–F(l) 2.66"], "structure_Å": "C1 0.00 0.00 2.36; H2 0.98 -0.45 2.16; H3 -0.10 0.93 1.77; H4 -0.07 0.27 3.42; N5 -1.07 -0.94 2.04; C6 -2.41 -0.40 2.27; H7 -2.50 -0.08 3.32; H8 -2.60 0.48 1.62; H9 -3.18 -1.15 2.06; Si10 -0.83 -2.50 1.44; H11 -1.57 -3.29 -0.49; H12 0.56 -2.94 1.63; H13 -1.97 -3.36 1.81; Ta(s) -0.75 -3.32 -2.14; Si(s) -3.12 -4.20 -1.10; F(l) 2.39 -2.01 0.62; F(l) 1.64 -4.82 0.38; F(l) -5.08 -0.22 0.44"}}, "notes": ["SiH3N(CH3)2* is bound differently on the clean face (N to 1 Si; Si to 1 Si and 2 Ta; H to 1 Ta (×2)), so the two faces' values are of unlike states.", "The two faces' tops are bound in unlike ways, so their difference includes a change of path."], "doubts": ["The barrier to getting through the layer from the gas has no estimate here, and may be what limits this step.", "Some of these results are doubtful; see the notes after them."], "notes_on_the_results": {"doubts": ["SiH3N(CH3)2*, with the layer, moves an atom of the slab by about 1.88 Å, so it doesn't simply lie on the face as that was cut.", "On PET-MAD 36 of 112 starts of SiH3N(CH3)2* broke up, so it may split where it reaches the slab, as most of those starts put it in a ready hole in the layer. Its state is only the lowest that stayed whole.", "In rev-vdW-DF2 1 of 3 starts of SiH3N(CH3)2* on the clean face didn't stay as they were. The lowest of those became SiH2N(CH3)2* + H*, 0.13 eV above the given state, which may be short-lived.", "H*, with the layer, moves an atom of the slab by about 1.8 Å, so it doesn't simply lie on the face as that was cut.", "The top, with the layer, moves an atom of the slab by about 1.69 Å, so it doesn't simply lie on the face as that was cut."]}, "run_times": ["a search for a fragment's layers with the learned potential PET-MAD (123 atoms): 4,101 s on 16 vCPUs (AMD EPYC).", "anneals by molecular dynamics, and relaxations with a learned potential, and not DFT (111 atoms): 147 s on one shared H100.", "relaxations with a learned potential, and not DFT (111 atoms): 2 s on one shared H100.", "rev-vdW-DF2 relaxation of a slab in our DFT code, 5 runs (111 atoms): 88 to 590 s each on 16 vCPUs (AMD EPYC, Intel Xeon).", "rev-vdW-DF2 single point on a slab in our DFT code, with a search for lower electronic states, 4 runs (111 to 124 atoms): 43 to 805 s each on 16 vCPUs (AMD EPYC, Intel Xeon).", "a search for a fragment's poses with the learned potential PET-MAD (100 atoms): 940 s on 16 vCPUs (AMD EPYC).", "a search for a step's saddles with the learned potential PET-MAD, 2 runs (100 to 124 atoms): 692 to 2,304 s each on 16 vCPUs (Intel Xeon).", "a search for a fragment's poses among spectators with the learned potential PET-MAD (124 atoms): 1,920 s on 16 vCPUs (AMD EPYC).", "rev-vdW-DF2 search for a saddle and its ends in our DFT code, with the learned potential PET-MAD choosing the steps (124 atoms): 4,969 s on 16 vCPUs (AMD EPYC).", "r²SCAN+rVV10 single point on a slab in our DFT code, with a search for lower electronic states, 2 runs (111 to 124 atoms): 655 to 810 s each on 16 vCPUs (Intel Xeon).", "optB88-vdW single point on a slab in our DFT code, with a search for lower electronic states, 2 runs (111 to 124 atoms): 72 to 110 s each on 16 vCPUs (AMD EPYC).", "RPBE single point on a slab in our DFT code, with a search for lower electronic states, 2 runs (111 to 124 atoms): 60 to 128 s each on 16 vCPUs (AMD EPYC, Intel Xeon).", "rev-vdW-DF2 force constants of an adsorbate by finite differences in our DFT code, 3 runs (124 atoms): 978 to 1,486 s each on 16 vCPUs (Intel Xeon)."]}